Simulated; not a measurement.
{"formula": "Sc2Pd5Au5", "space_group": "C2/m", "property": "orbital make-up of the electronic states", "method": {"name": "r²SCAN, with Löwdin's projections of the states", "program": "our DFT code", "known_error": "In our tests on 61 crystals, our DFT code and VASP agreed within 0.05 eV on a centre and 1 point on a share nine times in ten, but another choice of orbitals often changes a share by 10 to 60% of itself, and typically moves a centre by 0.1 eV, or by 0.3 for an early metal's d and 0.7 for a metal's p."}, "notes": ["Our DFT code projects the states on free atoms' orbitals, made orthogonal by Löwdin's method, and our own script averages over energy, so counts and shares are approximate.", "A shell's centre is the mean energy of the middle 80% of its filled states, over all its element's atoms, and its marks are the means around their 10% and 90% points. Its count includes its share of the bonds, so a formally empty shell has one too.", "Energies are from the Fermi level, and states are counted down to −12 eV, or −17 for Sc 3d. A shell may have gaps between its marks, so its centre is a mean and needn't be a level. Weight in a distant band can pull a mark far out, and the centre too.", "Densities of states are of both spins, and are converged to about 5%, except beside narrow peaks and in dips. Those at the Fermi level are averaged over about 0.1 eV, so beside a steep edge they take in its tail.", "The d shell of Sc is wide enough to take in part of the neighbours' states, so its weight in the filled states and at the Fermi level can be too high.", "These states are calculated without spin–orbit coupling, which would split Au 5d."], "caution": "Some of these results are doubtful; see the notes after them.", "structure": {"cell": {"a": 12.283, "b": 3.95, "c": 9.12, "beta": 116.3}, "sites": [["Sc", "4i", 0.4174, 0, 0.7444], ["Pd", "2a", 0, 0, 0], ["Pd", "4i", 0.0773, 0, 0.7478], ["Pd", "4i", 0.165, 0, 0.4992], ["Au", "2d", 0, 0.5, 0.5], ["Au", "4i", 0.2475, 0, 0.2535], ["Au", "4i", 0.336, 0, 0.003]], "relaxed_in": "r²SCAN", "starting_structure": "a calculated one from the Alexandria database"}, "values": {"filled_shells": {"Sc 3d": {"electrons_per_atom": 1.7, "centre_eV": -3.12, "lower_mark_eV": -5.8, "upper_mark_eV": -0.6}, "Pd 4d": {"electrons_per_atom": 9.4, "centre_eV": -2.82, "lower_mark_eV": -5.1, "upper_mark_eV": -1.3}, "Au 5d": {"electrons_per_atom": 9.7, "centre_eV": -4.71, "lower_mark_eV": -6.2, "upper_mark_eV": -2.4}}, "states_at_the_fermi_level_per_eV_per_atom": 0.3, "mean_states_per_eV_per_atom_in_ranges_from_the_fermi_level": {"−1.5 to 0 eV": 0.59, "−0.3 to 0 eV": 0.29, "0 to 0.3 eV": 0.32, "0 to 1.5 eV": 0.42}, "shares_at_the_fermi_level_percent": {"Pd 4d": 22, "Sc 3d": 21, "Au 5d": 10, "the rest": 47}, "states_at_the_fermi_level_per_eV_per_atom_of_its_element": {"Sc 3d": 0.38, "Pd 4d": 0.16, "Au 5d": 0.07}}, "ground_state": {"method": "r²SCAN", "program": "our DFT code", "energy_above_hull_meV_per_atom": 12, "magnetic_order": "none"}, "notes_on_the_results": {"notes": ["Within 1.5 eV of the Fermi level the density of states, per eV and atom and averaged over about 0.1 eV, is highest (1.37) at the lower end of that range. Within 1.5 eV of the Fermi level it is lowest (0.26) at −0.40 eV.", "The rest of the states lies in shells that aren't named, such as most elements' outer s, or in no orbital, as between the atoms. At the Fermi level it is so large that the named shells are a poor description. Most metals' empty p shells aren't projected on, so their neighbours' counts and shares take in part of that weight."]}, "run_times": {"this_property": ["Our DFT code, r²SCAN single point with density of states (12 atoms, 10×10×10 k-mesh, 18×18×18 k-mesh for the density of states): 4.1 min on 16 vCPUs (AMD EPYC)."]}}